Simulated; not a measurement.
{"material": "amorphous In₆₆Sn₃₄ oxide", "nominal_atomic_percent": {"In": 24.72, "O": 62.55, "Sn": 12.73}, "how_its_cells_were_made": "The learned potential PET-MAD-S 1.6 cooled 6 melts of about 98 atoms (starting temperature 3600 to 4200 K) at 80 to 92 K/ps, with its pressure corrected to DFT's, to 45% of their starting temperature, and then to 300 K in a few ps. VASP, in r²SCAN+rVV10 without spin, then relaxed each glass's atoms and volume at 0 K. Springs kept the hot anions from pairing. So fast a quench leaves more disorder than a real glass has, and the composition may really crystallise or unmix.", "cells": 6, "density": {"method": "The volume that VASP's r²SCAN+rVV10 gave after the learned potential's quench.", "known_error": "It was 4% from the measured density (root mean square) in 45 oxide glasses and dense films.", "g_per_cm3": 6.73}, "thermal_conductivity": {"method": "Calculated by the harmonic theory of Allen and Feldman, in r²SCAN+rVV10 without spin, by our plane-wave PAW DFT code. That relaxed each cell's atoms again at its volume, to 0.003 eV/Å, and found its force constants by perturbation theory, at 500 eV and Γ. They were interpolated to 4×4×4 wavevectors, with the long-ranged forces of the Born charges. A mode's diffusivity sums its couplings to the others by the heat flux, and we gave that sum's delta function a Gaussian's standard deviation of 1 to 1.1 meV, which is four spacings of the lower half of the modes. The modes have Bose–Einstein statistics, and the structure is frozen at every temperature. Anharmonicity, the long free paths of sound waves, any electrons' heat and a film's interfaces are left out.", "known_error": "It usually reads low, and it failed its check on films. For about 55 bulk oxide glasses at room temperature, it gave a median 0.8 of the measured value, and 0.65 to 1.1 for eight in ten. About a quarter of those were measured as diffusivities, which we multiplied by our own heat capacities. For 19 oxide and nitride films the median was 0.8 too, but that range was 0.5 to 1.6, and it predicted the changes between one laboratory's films no better than assuming none. In–Zn and In–Ga–Zn oxides read 0.45 to 0.75, and no oxide of Hf or Zr could be checked. Other temperatures are nearly unchecked, and the cold values can be much lower still, as Si₃N₄'s was at 100 K.", "numerical_tests": "In tests on three to fourteen oxide cells each, other k-points, a higher cutoff or HSE06 moved the value at 300 K by under 2%. Twice the atoms moved Al₂O₃'s by 2%, and SiO₂'s by −1 ± 8%. VASP's force constants, with our own sum, agreed within 3% in two cells.", "cautions": ["Some of these results are doubtful; see the notes after them."], "at_300_k_w_per_m_k": 0.781, "its_standard_error_over_the_cells": 0.006, "by_cell_at_300_k_w_per_m_k": {"1": 0.782, "2": 0.765, "3": 0.774, "4": 0.774, "5": 0.809, "6": 0.781}, "thermal_diffusivity_at_300_k_mm2_per_s": 0.319, "by_temperature_w_per_m_k": {"100 K": 0.441, "150 K": 0.576, "200 K": 0.67, "250 K": 0.736, "300 K": 0.781, "400 K": 0.836, "500 K": 0.865, "600 K": 0.883}, "notes_on_the_results": {"cautions": ["In cells 1, 4 and 5, the Bragg reflections are near or over our limit for a glass, so there may be some crystalline order."]}}, "minimum_thermal_conductivity": {"method": "Cahill and Pohl's formula, for comparison, with the speeds of sound from Voigt's averages of VASP's r²SCAN+rVV10 elastic constants. For those a learned potential proposed how the ions follow a strain.", "known_error": "For about 75 oxides and nitrides, the value at 300 K was a median 1.0 times the measured one, and 0.7 to 1.6 for eight in ten. Such cells' Young's moduli average about a fifth under the measured ones, so the speeds are probably a tenth low.", "longitudinal_and_transverse_speeds_km_per_s": [4.92, 2.44], "at_300_k_w_per_m_k": 0.88, "at_high_temperature_w_per_m_k": 0.98}, "thermodynamics": {"method": "Our harmonic sums over the same r²SCAN+rVV10 modes of our DFT code, at constant volume.", "known_error": "They weren't checked against measurements. They leave out anharmonicity, expansion, the glass transition and the configurational entropy.", "heat_capacity_j_per_g_k": {"100 K": 0.162, "150 K": 0.236, "200 K": 0.292, "250 K": 0.334, "300 K": 0.364, "400 K": 0.401, "500 K": 0.422, "600 K": 0.434}, "vibrational_entropy_at_300_k_j_per_k_and_mole_of_atoms": 21.6, "zero_point_energy_mev_per_atom": 63.1}, "vibrations": {"method": "Our sums over the same harmonic r²SCAN+rVV10 modes and Allen–Feldman diffusivities of our DFT code, with the cells pooled. A participation ratio is 1 where all atoms share a mode's energy equally.", "known_error": "They weren't checked against measurements. In four cells of various glasses, VASP's wavenumbers agreed within about 5 cm⁻¹ (root mean square). So small a cell describes the lowest band poorly, and overstates a localised mode's participation ratio.", "columns": ["per cent of the modes", "their mean diffusivity in mm²/s", "per cent of the conductivity at 300 K", "their mean participation ratio at Γ", "per cent of the infrared intensity at Γ, by the Born charges of every cell"], "by_wavenumber_per_cm": {"0 to 50": [2.1, 0.824, 7.0, 0.2, 0.3], "50 to 100": [9.0, 0.479, 17.1, 0.28, 1.4], "100 to 150": [11.6, 0.423, 19.1, 0.31, 2.4], "150 to 200": [10.0, 0.378, 14.3, 0.36, 4.8], "200 to 250": [8.9, 0.285, 9.3, 0.37, 6.1], "250 to 300": [7.3, 0.199, 5.1, 0.34, 7.8], "300 to 350": [6.4, 0.193, 4.1, 0.28, 9.2], "350 to 400": [5.7, 0.211, 3.7, 0.24, 12.0], "400 to 450": [6.3, 0.264, 4.8, 0.26, 16.2], "450 to 500": [6.9, 0.274, 5.0, 0.29, 13.9], "500 to 550": [6.4, 0.27, 4.2, 0.27, 8.5], "550 to 600": [6.1, 0.227, 3.1, 0.24, 6.0], "600 to 650": [5.2, 0.189, 2.0, 0.19, 5.5], "650 to 700": [4.5, 0.126, 1.0, 0.14, 2.9], "700 to 750": [2.5, 0.046, 0.2, 0.06, 2.0], "750 to 800": [1.0, 0.026, 0.0, 0.03, 0.7], "800 to 850": [0.2, 0.01, 0.0, 0.02, 0.2]}}, "dielectric_response": {"method": "Perturbation theory in r²SCAN+rVV10 by our DFT code, on a shifted 2×2×2 mesh, with the ions' part from the harmonic modes at Γ. One soft mode can dominate that part in a cell, so these are medians over every cell.", "known_error": "These weren't themselves checked against measurements. In 356 oxide cells both constants were a median 2% above those of a method in VASP, whose static constant erred by about 25% against measured oxides. That one was 1.6 to 1.8 times too high for five of nine films with much La or Zr, and only 0.4 to 0.6 of the four highest measured constants, those of Nb₂O₅, SrTa₂O₆, LaLuO₃ and a bismuth borate.", "electronic_dielectric_constant": 4.39, "static_dielectric_constant": 16.1, "mean_born_charges_e": {"In": 3.29, "O": -2.11, "Sn": 4.02}}, "run_times": ["r²SCAN+rVV10 relaxation, perturbation theory with a field and Allen–Feldman sums in our DFT code, 6 runs (96 to 104 atoms): 605 to 755 s each on 16 vCPUs (AMD EPYC)."]}